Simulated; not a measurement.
{"formula": "C7H5N3O2", "space_group": "P-1", "property": "electric field gradients and quadrupole couplings", "method": {"name": "r²SCAN+rVV10", "program": "dft", "known_error": "In our tests on 74 crystals, 83 quadrupole couplings of various elements lay typically 10% from the measured ones, and within 25% four times in five, though small ones can be far off."}, "notes": ["The gradients are for atoms at rest. Vzz is the tensor's principal value of largest size. A coupling is the size of eQVzz/h, for the isotope's tabulated quadrupole moment Q (Stone, IAEA, INDC(NDS)-0833, 2021). A site's number counts its element's sites in the structure's order.", "Our tests had no ²H, and no ¹⁴N in a molecule. Where water or a CH₃, NH₃ or NH₄ group turns, a measured coupling is an average, and can be far smaller.", "The remaining notes are on the crystal's structure and ground state.", "In a crystal of molecules, the gap in r²SCAN+rVV10 was typically 35 to 45% narrower than by G₀W₀ in our tests."], "caution": "Some of these results are doubtful; see the notes after them.", "values": {"sites": {"C1": {"Vzz_1e21_V_per_m2": 3.23, "asymmetry": 0.06}, "C2": {"Vzz_1e21_V_per_m2": 2.68, "asymmetry": 0.29}, "C3": {"Vzz_1e21_V_per_m2": 3.21, "asymmetry": 0.16}, "C4": {"Vzz_1e21_V_per_m2": -3.2, "asymmetry": 0.3}, "C5": {"Vzz_1e21_V_per_m2": 2.03, "asymmetry": 0.78}, "C6": {"Vzz_1e21_V_per_m2": 2.67, "asymmetry": 0.11}, "C7": {"Vzz_1e21_V_per_m2": 3.77, "asymmetry": 0.84}, "H1": {"Vzz_1e21_V_per_m2": 2.84, "asymmetry": 0.07, "isotope": "2H", "quadrupole_coupling_size_MHz": 0.196, "highest_NQR_line_MHz": 0.15}, "H2": {"Vzz_1e21_V_per_m2": 2.83, "asymmetry": 0.09, "isotope": "2H", "quadrupole_coupling_size_MHz": 0.196, "highest_NQR_line_MHz": 0.151}, "H3": {"Vzz_1e21_V_per_m2": 2.86, "asymmetry": 0.05, "isotope": "2H", "quadrupole_coupling_size_MHz": 0.198, "highest_NQR_line_MHz": 0.151}, "H4": {"Vzz_1e21_V_per_m2": 2.17, "asymmetry": 0.17, "isotope": "2H", "quadrupole_coupling_size_MHz": 0.15, "highest_NQR_line_MHz": 0.119}, "H5": {"Vzz_1e21_V_per_m2": 2.87, "asymmetry": 0.05, "isotope": "2H", "quadrupole_coupling_size_MHz": 0.198, "highest_NQR_line_MHz": 0.151}, "O1": {"Vzz_1e21_V_per_m2": 12.4, "asymmetry": 0.13, "isotope": "17O", "quadrupole_coupling_size_MHz": 7.7, "highest_NQR_line_MHz": 2.3}, "O2": {"Vzz_1e21_V_per_m2": -12.8, "asymmetry": 0.42, "isotope": "17O", "quadrupole_coupling_size_MHz": 7.92, "highest_NQR_line_MHz": 2.3}, "N1": {"Vzz_1e21_V_per_m2": 4.66, "asymmetry": 0.33, "Vzz_axis": "at 87° to its shortest bond (to N)", "isotope": "14N", "quadrupole_coupling_size_MHz": 2.3, "highest_NQR_line_MHz": 1.92}, "N2": {"Vzz_1e21_V_per_m2": 1.66, "asymmetry": 0.51, "Vzz_axis": "at 58° to its shortest bond (to N)", "isotope": "14N", "quadrupole_coupling_size_MHz": 0.819, "highest_NQR_line_MHz": 0.718}, "N3": {"Vzz_1e21_V_per_m2": 9.97, "asymmetry": 0.19, "Vzz_axis": "at 15° to its shortest bond (to N)", "isotope": "14N", "quadrupole_coupling_size_MHz": 4.93, "highest_NQR_line_MHz": 3.92}}}, "structure": {"cell": {"a": 3.624, "b": 6.349, "c": 15.094, "alpha": 80.64, "beta": 83.38, "gamma": 83.84}, "sites": [["C", "2i", 0.1135, 0.4406, 0.2839], ["C", "2i", 0.1814, 0.5336, 0.1946], ["C", "2i", 0.18, 0.547, 0.353], ["C", "2i", 0.3169, 0.7356, 0.1744], ["C", "2i", 0.3163, 0.7484, 0.3322], ["C", "2i", 0.3856, 0.8441, 0.2428], ["C", "2i", 0.3944, 0.8624, 0.4048], ["H", "2i", 0.005, 0.2849, 0.2996], ["H", "2i", 0.1283, 0.4503, 0.1409], ["H", "2i", 0.1283, 0.4743, 0.4227], ["H", "2i", 0.3565, 0.8547, 0.5334], ["H", "2i", 0.4938, 0.9998, 0.2268], ["O", "2i", 0.284, 0.7718, 0.4868], ["O", "2i", 0.4474, 0.9706, 0.6109], ["N", "2i", 0.2169, 0.7065, 0.9607], ["N", "2i", 0.2956, 0.7605, 0.0234], ["N", "2i", 0.397, 0.8388, 0.0847]], "relaxed_in": "r²SCAN+rVV10", "starting_structure": "a measured one from the Crystallography Open Database"}, "ground_state": {"method": "r²SCAN+rVV10", "program": "dft", "energy_above_hull_meV_per_atom": 315, "magnetic_order": "none"}, "notes_on_the_results": {"notes": ["By Löwdin's projections, N1's p orbital along the axis of Vzz holds 1.03 electrons, and the two across it 1.25 each on average; N2's p orbital along the axis of Vzz holds 1.15 electrons, and the two across it 1.17 each on average; N3's p orbital along the axis of Vzz holds 1.00 electrons, and the two across it 1.43 each on average. These counts move charge from anions to cations, so they compare only between sites with like neighbours, and to about 0.03 electron. In our tests such counts followed large changes of a gradient, but not always those of about 10%.", "Where the asymmetry is near 1, Vzz's sign and axis say little.", "The remaining notes are on the crystal's structure and ground state.", "Its volume ends 7% smaller than in the measured structure from which it began. The calculation leaves out thermal and zero-point expansion."]}, "run_times": {"this_property": ["r²SCAN+rVV10 single point with electric field gradients (34 atoms, 120 k-points): 13 s on 16 vCPUs (AMD EPYC).", "r²SCAN+rVV10 single point (34 atoms, 120 k-points): 21 s on 16 vCPUs (AMD EPYC).", "Together these used 9.1 vCPU-minutes."]}}